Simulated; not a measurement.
{"formula": "NaBr", "space_group": "Fm-3m", "property": "sound speeds, the Debye temperature, and rough estimates of the thermal conductivity", "method": {"name": "Christoffel's equation for sound, starting from the crystal as relaxed in BEEF-vdW", "program": "VASP 6.6.1", "run_in": "BEEF-vdW", "by_quantity": ["Debye temperature, longitudinal speed of sound, transverse speed of sound: BEEF-vdW, from the elastic constants"], "in_general": "The elastic constants, from strained cells in the ground state's own method, give the speeds and the Debye temperature. Cahill's model gives the conductivity of a glass, and Slack's formula a rough one for the crystal, with no scattering calculated and the anharmonicity guessed from Poisson's ratio. In our test on 51 measured crystals, with r²SCAN's elastic constants, Slack's was typically off by a factor of 2.6, either way. The ground state's own program gives the stresses. Our own scripts fit the elastic constants to them, and apply the published formulas."}, "structure": {"cell": {"a": 6.044}, "sites": [["Na", "4a", 0, 0, 0], ["Br", "4b", 0.5, 0.5, 0.5]], "relaxed_in": "BEEF-vdW", "starting_structure": "a measured one from the Crystallography Open Database"}, "values": {"longitudinal_sound_speed_of_a_polycrystal_in_km/s": 3.38, "shear_sound_speed_of_a_polycrystal_in_km/s": 1.98, "Debye_mean_of_the_sound_speeds_in_km/s": 2.19, "highest_sound_speed_in_any_direction_in_km/s": 3.6, "lowest_sound_speed_in_any_direction_in_km/s": 1.82, "acoustic_impedance_of_a_polycrystal_in_MRayl": 10.5, "Debye_temperature_from_the_elastic_constants_in_K": 215, "least_lattice_thermal_conductivity_at_300_K_by_Cahill's_model_in_W/(m_K)": 0.43, "lattice_thermal_conductivity_at_300_K_by_Slack's_formula_in_W/(m_K)": 5.0}, "notes_on_the_results": {"notes": ["Sound, from the elastic constants by VASP's BEEF-vdW: in a polycrystal 3.38 km/s lengthwise and 1.98 in shear, from a bulk modulus of 19.3 GPa, a shear modulus of 12.1 GPa and a density of 3.10 g/cm³. Its acoustic impedance is 10.5 MRayl.", "The three waves' speeds in km/s are 3.60, 1.82 and 1.82 along a. Over all directions they range from 1.82 to 3.60.", "Debye temperature: 215 K, from a mean speed of 2.19 km/s, which is over the single crystal's directions and weights the slowest waves most.", "Cahill's model gives 0.43 W/(m K) at 300 K for the conductivity that its lattice would have as a glass, which is roughly the least that it could have.", "Slack's formula gives 5 W/(m K) at 300 K, for 2 atoms in the primitive cell and a Grüneisen parameter of 1.45, which is only guessed from Poisson's ratio, 0.24. No scattering of phonons was calculated."]}, "run_times": {"this_calculation": ["The learned potential PET-OMat, finite-difference Hessian to precondition DFT's relaxation, 2 runs (2 atoms): 1 s each on 4 vCPUs (AMD EPYC).", "VASP, BEEF-vdW relaxation in a fixed cell for the elastic constants, 2 runs (2 atoms, 7×7×7 k-mesh, 1 step): 15 to 98 s each on 16 vCPUs (Intel Xeon).", "Together these used 30 vCPU-minutes."]}}